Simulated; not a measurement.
{"formula": "Ba2PaAs3", "space_group": "C2/m", "property": "Bader charges", "method": {"name": "r²SCAN+rVV10, with Bader's analysis of the density", "program": "our DFT code", "known_error": "In our tests on over 100 crystals, our DFT code's and VASP's mean charges of an element differed by 0.01 e in the median, and by about 0.3 e at most, in perchlorates, where our DFT code's match a calculation with all the electrons."}, "notes": ["A Bader charge is not an oxidation state: in a salt it's usually smaller, and in an alloy it also counts how the atoms share the space.", "Our own script averages the atoms' charges, and gives any maximum of the density on a bond between two like atoms of a non-metal or metalloid to those atoms.", "The values leave out spin–orbit coupling.", "The remaining notes are on the crystal's structure and ground state.", "Few compounds of Pa have been made, so a missing competing phase is likelier than usual."], "caution": "The crystal's structure or ground state is in some doubt; see the notes after the results.", "values": {"mean_charges_e": {"Ba": 1.32, "Pa": 1.92, "As": -1.52}, "mean_basin_volumes_Å3": {"Ba": 28.6, "Pa": 22.4, "As": 36.9}}, "structure": {"cell": {"a": 7.685, "b": 13.291, "c": 7.888, "beta": 109.04}, "sites": [["Ba", "2a", 0, 0, 0], ["Ba", "2d", 0, 0.5, 0.5], ["Ba", "4g", 0, 0.3405, 0], ["Pa", "4h", 0, 0.1677, 0.5], ["As", "4i", 0.2002, 0, 0.7074], ["As", "8j", 0.2441, 0.1848, 0.289]], "relaxed_in": "r²SCAN+rVV10", "starting_structure": "a calculated one from the Alexandria database"}, "ground_state": {"method": "r²SCAN+rVV10", "program": "our DFT code", "energy_above_hull_meV_per_atom": 0, "magnetic_order": "none"}, "notes_on_the_results": {"notes": ["The remaining notes are on the crystal's structure and ground state.", "At its size, the gap in r²SCAN+rVV10 is typically 20 to 40% too narrow, by our tests, and can be under half the real one."]}, "run_times": {"this_property": ["Our DFT code, r²SCAN+rVV10 single point with Bader charges (12 atoms, 96 k-points): 37 s on 16 vCPUs (Intel Xeon)."]}}